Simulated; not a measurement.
{"formula": "MgBeO2", "space_group": "Pna2_1", "property": "large polarons", "method": {"name": "r²SCAN, by Fröhlich's model and Feynman's solution of it, from the band masses, the Born charges and the vibrations at Γ", "program": "dft", "known_error": "In our tests on six simple semiconductors and halides, the electrons' coupling lay within 20% of the value that follows from measurements in five (listed by Devreese, arXiv:cond-mat/0004497) and was half of it in CuCl (whose measured phonon we took from memory), and holes, edges of d or f bands and compounds of Pb, Bi or Po weren't tested."}, "notes": ["Masses are in electron masses, at the polar phonons' energy from each band edge, and α is the Fröhlich coupling. The model leaves out short-range forces, which can trap a carrier whatever its α.", "The remaining notes are on the crystal's structure and ground state.", "The gap in r²SCAN is typically 20 to 30% too narrow, by our tests."], "structure": {"cell": {"a": 5.135, "b": 6.017, "c": 4.679}, "sites": [["Mg", "4a", 0.099, 0.1213, 0], ["Be", "4a", 0.0703, 0.6247, 0.0152], ["O", "4a", 0.0468, 0.5982, 0.3634], ["O", "4a", 0.1083, 0.1504, 0.4261]], "relaxed_in": "r²SCAN", "starting_structure": "a calculated one from the Alexandria database"}, "values": {"electron_frohlich_coupling": 1.6, "electron_polaron_binding_meV": 167, "electron_polaron_mass_m_e": 0.61, "hole_frohlich_coupling": 3.35, "hole_polaron_binding_meV": 363, "hole_polaron_mass_m_e": null, "mean_longitudinal_polar_phonon_meV": 102}, "ground_state": {"method": "r²SCAN", "program": "dft", "energy_above_hull_meV_per_atom": 103, "magnetic_order": "none"}, "notes_on_the_results": {"notes": ["ε∞ is 2.89 and ε₀ is 7.19, and 1/ε∞ − 1/ε₀, as a mean over directions, is 0.207. The longitudinal polar modes that screen most lie between 60 and 118 meV.", "Electrons, at Γ: the conductivity mass is 0.45, and α uses ⟨√m⟩² = 0.44. Summed over the polar modes, α is 1.60, and with a mean phonon of 102 meV the length √(ħ/2mω) is 9.2 Å. The polaron is bound by 167 meV, and its mass is 0.61.", "Holes, at Γ: the conductivity mass is 1.8, and α uses ⟨√m⟩² = 2.0. Summed over the polar modes, α is 3.35, and with a mean phonon of 103 meV the length √(ħ/2mω) is 4.3 Å. The polaron is bound by 363 meV, and its mass is 5.2. With the band's anisotropy, the coupling adds to the polaron's mass, to first order, as α = 4.80 would in a round band. By direction and band, the masses run from about 0.42 to 5.5 or more, so one mass stands for them only roughly. So heavy a carrier, with so short a length, may really be a small polaron, which this model doesn't describe. The band is no ellipsoid, and by a rough estimate its warping could change the polaron's mass by over a fifth. So the polaron's mass counts as no value.", "Each band within 0.12 eV of an edge is calculated out to 0.4 Å⁻¹ from it, and interpolated smoothly between the calculated directions. The conductivity mass is from the carriers' mean squared speed in those bands, by Boltzmann's weights. Their kT is set to two fifths of the phonons' energy, so that a parabolic band's current would be carried at that energy.", "For the coupling and the range of masses, a band is taken as a parabola in each direction, which understates α and the polaron's mass where it flattens further out. Where it doesn't reach the phonons' energy, the parabola is fitted where it comes nearest to that, and is rough. In the coupling, a split-off band counts by its Boltzmann factor at 300 K, or is left out if it's over 0.04 eV away and flat in some direction. A polaron's mass is the conductivity mass times the factor that Feynman's whole solution gives for the ellipsoid that best fits its band."]}, "run_times": {"this_property": ["r²SCAN DFPT Γ-point phonons, permittivity and Born charges with their ground state (16 atoms, 72 k-points, further k-points of its own for the field's response): 23 s on 16 vCPUs (AMD EPYC).", "r²SCAN single point with band energies (16 atoms, 72 k-points, bands at 56 k-points): 18 s on 4 vCPUs (AMD EPYC).", "Together these used 7.3 vCPU-minutes."]}}